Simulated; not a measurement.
{"formula": "Be2TeSe", "space_group": "I-42d", "property": "Pockels effect", "method": {"name": "r²SCAN perturbation theory for χ⁽²⁾, the Raman tensors, the Born charges and the vibrations at Γ, in a clamped cell at 0 K and at low optical frequency", "program": "The DFT code for χ⁽²⁾, the Raman tensors and the refractive indices for the vibrations, the Born charges and the clamped permittivity for the crystal's structure, with our own scripts for combining those by Veithen, Gonze and Ghosez's formula", "known_error": "In our tests on ten bulk crystals with gaps over 1.5 eV in r²SCAN, a main entry was typically 16% from the measured one and 0.6 to 1.3 times it, but three or four times off against films of AlN and GaN, and other entries were rougher."}, "notes": ["r is in Voigt's notation, with x, y and z along a, b and c. Symmetry gives the entries that aren't listed, and all change sign in the inverted crystal.", "Each largest value is over all polarisations of the light and directions of the field. The field's sense, which isn't given, is the one that makes r positive, and its parts' signs follow that.", "A field E changes the refractive index n by −n³rE/2.", "The values leave out spin–orbit coupling.", "The remaining notes are on the crystal's structure and ground state.", "The gap in r²SCAN is typically 20 to 30% too narrow, by our tests.", "With spin–orbit coupling a gap in r²SCAN is usually too narrow, so it needn't be nearer the real one than the gap without."], "values": {"largest_r_pm_per_V": 0.37, "largest_n3r_pm_per_V": 5.82, "largest_n3r_over_the_permittivity_along_the_field_pm_per_V": 0.73, "of_the_largest_r": {"light_polarised": "at θ = 57° from z and φ = 45° from x", "field": "at θ = 51° from z and φ = 45° from x", "electrons_part_pm_per_V": -0.57, "ions_part_pm_per_V": 0.93, "clamped_permittivity_along_the_field": 7.99, "vibrations_that_give_most": [{"frequency_cm-1": 472, "part_pm_per_V": 0.58, "kinetic_energy": "91% on Be"}, {"frequency_cm-1": 473, "part_pm_per_V": 0.34, "kinetic_energy": "93% on Be"}]}, "r_pm_per_V": {"r63": -0.33, "r41": -0.31}, "electrons_parts_pm_per_V": {"r63": 0.49, "r41": 0.49}, "ions_parts_pm_per_V": {"r63": -0.82, "r41": -0.8}, "refractive_indices_for_light_polarised": {"across c": 2.514, "along c": 2.518}}, "structure": {"cell": {"a": 5.412, "c": 10.811}, "sites": [["Be", "8d", 0.2779, 0.25, 0.125], ["Te", "4a", 0, 0, 0], ["Se", "4b", 0, 0, 0.5]], "relaxed_in": "r²SCAN", "starting_structure": "a calculated one from the Alexandria database"}, "ground_state": {"method": "r²SCAN", "program": "dft", "energy_above_hull_meV_per_atom": 28, "magnetic_order": "none"}, "notes_on_the_results": {"notes": ["The electrons' response keeps r²SCAN's own gap, which is about 2.6 eV on its k-mesh, though a mesh can miss the band edges. The cell is clamped, as above its acoustic resonances, so the part that a piezoelectric strain adds is left out.", "The product n³r is largest for about the same light and field as r.", "The ratio of n³r to the clamped permittivity along the field is largest for about the same light and field as r.", "The structure was relaxed with older ones. The vibrations and the Born charges have the older ones too."]}, "run_times": {"this_property": ["r²SCAN DFPT Γ-point phonons, permittivity and Born charges with their ground state (8 atoms, 5×5×5 k-mesh, further k-points of its own for the field's response): 16 s on 16 vCPUs (AMD EPYC).", "r²SCAN DFPT Raman tensors and χ⁽²⁾ with their ground state (8 atoms, 5×5×5 k-mesh, further k-points of its own for the field's response): 85 s on 16 vCPUs (Intel Xeon).", "Together these used 27 vCPU-minutes."]}}